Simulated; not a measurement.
{"defect": "N in place of O", "place": "5.5 Å into the amorphous HfO₂ from interface 1, amorphous HfO₂ under amorphous SiO₂", "stack": "amorphous HfO₂ on amorphous SiO₂", "series": ["N on the O site in a stack of amorphous HfO₂ on amorphous SiO₂, by its depth at interface 1, amorphous HfO₂ under amorphous SiO₂"], "model": "The clean cell has 225 atoms and is 11.0 × 11.0 Å in the plane. It repeats 12 Å of amorphous HfO₂ and 12 Å of amorphous SiO₂, with no vacuum. The periodic stack has 12 Å of amorphous HfO₂ and 12 Å of amorphous SiO₂, with two abrupt interfaces and no hydrogen. Both glasses were melted and quenched together, with walls to keep their cations from mixing, on the learned potential NEP89, and then annealed on the learned potential PET-MAD, while a restraint kept the layers from polarising along the normal. This one was chosen from 12 that r²SCAN relaxed, by their energies, gaps, built-in fields and odd coordinations. r²SCAN aged it by keeping whichever of 441 local disturbances lowered it, and relaxed its atoms and its period at a fixed area. It is one model of many possible local structures.", "method": "Plane-wave PAW DFT in our DFT code, with waves that fade out about a cutoff of 510 eV and end at 561, the one k-point (¼, ¼, ¼) and 0.01 eV of Gaussian smearing. The meta-GGA r²SCAN and the screened hybrid HSE06 each relaxed all the atoms, at a fixed lattice. The learned potential PET-MAD, which knows no charge, relaxed 42 starts near this site and proposed 7 forms. Rough neutral single points, and then the relaxed states' orbitals, suggested which charges could be stable with the Fermi level between about -0.3 and 5.8 eV on HSE06's scale below. No charge past ±4 was tried, nor past ±2 in a cell that differs from the clean one only by an O atom or an added H. This case is an exception, as its search went on to +5. r²SCAN relaxed the likeliest forms, and some that were built by rule, with the charge +5, +4, +3, +2, +1, 0 or −1. In each charge that it held, it also relaxed any new form among the lowest two that another learned potential found from those forms and 32 or more distortions. That search had two rounds, whose starts and forms are counted together, repeats included. The second had more and other distortions, and handed up to twice as many forms to r²SCAN. In the end, in the model of the images, one Gaussian and its dipole were replaced, unless that gave a lower energy, by three Gaussian charges of either sign, at the defect's centre and 4 Å above and below it, which add up to its own and are fitted to the far atoms' potential. The forms were then ranked again. HSE06 relaxed the lowest of them and further starts, with the charge +5, +4, +3, +2, +1, 0 or −1. Each charge's lowest state was then solved again, in every functional, with a free spin and a search for lower electronic states. A charge counts only if it stays at the defect. Its periodic images are removed by this study's own solution of Komsa and Pasquarello's model, with a Gaussian charge and a fitted dipole between layers of calculated permittivity, lined up at the far atoms. As a check, HSE06 relaxed each state again in a cell of twice the area, without that search. A layer's band edges are calculated apart, in the same functional on a k-mesh, and lined up by the potential at its inner atoms. They are the bulk material's, and lack a thin layer's confinement, though a monolayer's are those of the lone sheet. A crystal's have r²SCAN's shift from spin–orbit coupling, which nothing else has, and a glass's lie in the tails of its bands. No energy has vibrations or temperature.", "known_errors": "Against 10 measured levels of dangling bonds at Si and SiC under SiO₂, HSE06 was 0.58 eV off on average (28% of the gap). That failed our check, as it did no better between like cases than predicting no change. On Si its +1/0 levels were on average 0.31 eV too low (28%), and its 0/−1 levels 0.13 eV too high (12%). On SiC those of a C adatom over a second-layer C, which may not be the measured centre, were 2.01 eV too high (62%). Against 46 measured levels of main-group defects in bulk crystals, placed in the middle of such stacks' channels, HSE06 gave a value for 43, and was 0.13 eV off on average (7% of the gap). That missed our marks, but beat predicting no change between like cases. Against 24 measured levels of transition metals placed likewise, HSE06 was 0.18 eV off on average (13% of the gap). That passed our check. Against 9 measured levels in insulators, which are less surely assigned, HSE06 gave a value for 7, and was 0.54 eV off on average (8% of the insulator's calculated gap), mostly too low. That missed our marks, but beat predicting no change between like cases. Against 36 measured valence offsets at insulators, HSE06 was 0.73 eV off on average (36% of their size), mostly too low. That missed our marks, but beat predicting no change between like cases. HSE06's isotropic hyperfine couplings were a median of 22% from 9 measured ones. That missed our marks, but beat predicting no change between like cases. This stack's HSE06 barrier for holes from amorphous HfO₂ into amorphous SiO₂, as a mean over its interfaces, is 0.37 eV (36%) under the median of 2 laboratories' measurements. A 4×4 k-mesh moved r²SCAN's formation energies of seven defects by up to 0.03 eV (about 1%) in a stack on Si that is 12 Å wide, and a Si vacancy's by 0.18 eV (about 5%) in one of 11 Å. The search for forms had one round unless the method says two, and it can miss a lower one, above all in a glass. After one round, a harder search put some charge over 0.1 eV lower in r²SCAN in 18 of 70 random defects, by 0.55 eV on average (19% of those formation energies) and up to 1.3. After two, a third round did so in 8 of 50 others, by 0.47 eV on average (23% of those formation energies) and up to 1.0. A state with fewer than two unpaired electrons had our DFT code's light search for lower electronic states, and its standard one lowered none of 180 such states. In 139 defects, VASP's r²SCAN levels on the same structures differed by 0.02 eV on average (0.8% of the first layer's HSE06 gap).", "notes": ["In HSE06 these atoms have left their sites in the clean stack, by up to 1.8 Å: in charge +5, N226, Hf7 and O224; in charge +4, Hf7 and O224; in charge +3 and +2, O181. The energies and levels of such a charge include that rearrangement.", "In HSE06's charge +5 and +4 the stack has rebonded well beyond the defect, and an atom over 5 Å away has moved by over 1 Å. Its energy and levels include that rearrangement.", "In HSE06's charge +5 and +4 the atoms that have moved or rebonded reach nearly or right across the cell, so that form may need its own periodic images. A cell of twice the area gave no check of it.", "In HSE06 the far atoms' potential fits the model of charge +5 poorly, so its correction is less sure.", "In the cell of twice the area, the stack rearranged far from the defect in charge +2, so that gives no check."], "conventions": "Edges, levels and orbitals count from each functional's own valence edge of amorphous HfO₂, where that layer comes nearest to the defect. A formation energy has the Fermi level there, and exchanges atoms with N₂ molecules and O₂ molecules. Atoms keep their numbers in the clean stack. The near atoms' places count from the defect's centre, with z across the layers. Each is at its periodic image nearest that, so a bond may cross the cell's edge. An IAO charge is an atom's charge in our DFT code's intrinsic atomic orbitals. A distortion includes any shift of whole layers against each other, which so small a cell can exaggerate.", "the_site_in_the_clean_stack_in_HSE06": {"atoms": [{"atom": "O189", "bonds_angstrom": ["Hf 2.025", "Hf 2.094", "Hf 2.110"], "bond_angles_degrees": [96.0, 103.8, 139.4], "iao_charge": -0.74}]}, "band_edges_eV": {"HSE06": {"amorphous HfO₂": {"valence": 0.0, "conduction": 5.55}, "amorphous SiO₂": {"valence": -0.74, "conduction": 6.73}}, "HISS": {"amorphous HfO₂": {"valence": 0.0, "conduction": 6.36}, "amorphous SiO₂": {"valence": -0.85, "conduction": 7.69}}, "TASK": {"amorphous HfO₂": {"valence": 0.0, "conduction": 5.32}, "amorphous SiO₂": {"valence": -0.76, "conduction": 7.74}}, "r²SCAN": {"amorphous HfO₂": {"valence": 0.0, "conduction": 4.44}, "amorphous SiO₂": {"valence": -0.66, "conduction": 5.7}}}, "lowest held charges as the Fermi level rises through the gap of amorphous HfO₂": {"HSE06": ["+5", "+4", "+2", "0", "−1"], "HISS": ["+5", "+4", "+2", "0", "−1"], "TASK": ["+5", "+4", "+3", "0", "−1"], "r²SCAN": ["+5", "+4", "0", "−1"]}, "charge_transition_levels": [{"charges": "+5/+4", "eV": {"HSE06": 1.24, "HISS": 1.62, "TASK": 0.61, "r²SCAN": 0.56}, "against amorphous HfO₂": {"in the gap": ["HSE06", "HISS", "TASK", "r²SCAN"]}, "in_HSE06": {"both_charges_can_be_the_lowest": true, "note": "The two charges differ in their bonds, so the distortion and any relaxation energy include that rebonding, which may have a barrier.", "from the edges of amorphous HfO₂, eV": {"over_valence": 1.24, "under_conduction": 4.31}, "from the edges of amorphous SiO₂, eV": {"over_valence": 1.98, "under_conduction": 5.49}, "at the fixed atoms of charge +5": {"vertical_level_eV": 3.26, "relaxation_energy_eV": 2.02}, "at the fixed atoms of charge +4": {"vertical_level_eV": -0.38, "relaxation_energy_eV": 1.62}}}, {"charges": "+4/+3", "eV": {"HSE06": 2.12, "HISS": 2.6, "TASK": 1.01, "r²SCAN": 1.3}, "against amorphous HfO₂": {"in the gap": ["HSE06", "HISS", "TASK", "r²SCAN"]}, "in_HSE06": {"both_charges_can_be_the_lowest": false, "note": "The two charges differ in their bonds, so the distortion and any relaxation energy include that rebonding, which may have a barrier.", "from the edges of amorphous HfO₂, eV": {"over_valence": 2.12, "under_conduction": 3.44}, "from the edges of amorphous SiO₂, eV": {"over_valence": 2.86, "under_conduction": 4.61}, "at the fixed atoms of charge +4": {"vertical_level_eV": 3.77, "relaxation_energy_eV": 1.65}, "at the fixed atoms of charge +3": {"vertical_level_eV": -0.44, "relaxation_energy_eV": 2.56}}}, {"charges": "+4/+2", "eV": {"HSE06": 2.02, "HISS": 2.54, "TASK": 1.29, "r²SCAN": 1.24}, "against amorphous HfO₂": {"in the gap": ["HSE06", "HISS", "TASK", "r²SCAN"]}, "in_HSE06": {"both_charges_can_be_the_lowest": true, "note": "The two charges differ in their bonds, so the distortion and any relaxation energy include that rebonding, which may have a barrier.", "from the edges of amorphous HfO₂, eV": {"over_valence": 2.02, "under_conduction": 3.54}, "from the edges of amorphous SiO₂, eV": {"over_valence": 2.76, "under_conduction": 4.71}}}, {"charges": "+4/0", "eV": {"HSE06": 2.05, "HISS": 2.55, "TASK": 1.32, "r²SCAN": 1.22}, "against amorphous HfO₂": {"in the gap": ["HSE06", "HISS", "TASK", "r²SCAN"]}}, {"charges": "+3/+2", "eV": {"HSE06": 1.92, "HISS": 2.48, "TASK": 1.56, "r²SCAN": 1.18}, "against amorphous HfO₂": {"in the gap": ["HSE06", "HISS", "TASK", "r²SCAN"]}, "in_HSE06": {"both_charges_can_be_the_lowest": false, "from the edges of amorphous HfO₂, eV": {"over_valence": 1.92, "under_conduction": 3.64}, "from the edges of amorphous SiO₂, eV": {"over_valence": 2.66, "under_conduction": 4.82}, "at the fixed atoms of charge +3": {"vertical_level_eV": 3.48, "relaxation_energy_eV": 1.57}, "at the fixed atoms of charge +2": {"vertical_level_eV": 0.46, "relaxation_energy_eV": 1.45}}}, {"charges": "+2/+1", "eV": {"HSE06": 2.25, "HISS": 2.79, "TASK": 1.53, "r²SCAN": 1.42}, "against amorphous HfO₂": {"in the gap": ["HSE06", "HISS", "TASK", "r²SCAN"]}, "in_HSE06": {"both_charges_can_be_the_lowest": false, "note": "The two charges differ in their bonds, so the distortion and any relaxation energy include that rebonding, which may have a barrier.", "from the edges of amorphous HfO₂, eV": {"over_valence": 2.25, "under_conduction": 3.3}, "from the edges of amorphous SiO₂, eV": {"over_valence": 2.99, "under_conduction": 4.48}, "at the fixed atoms of charge +2": {"vertical_level_eV": 4.2, "relaxation_energy_eV": 1.94}, "at the fixed atoms of charge +1": {"vertical_level_eV": 0.27, "relaxation_energy_eV": 1.98}}}, {"charges": "+2/0", "eV": {"HSE06": 2.09, "HISS": 2.55, "TASK": 1.36, "r²SCAN": 1.21}, "against amorphous HfO₂": {"in the gap": ["HSE06", "HISS", "TASK", "r²SCAN"]}, "in_HSE06": {"both_charges_can_be_the_lowest": true, "note": "The two charges differ in their bonds, so the distortion and any relaxation energy include that rebonding, which may have a barrier.", "from the edges of amorphous HfO₂, eV": {"over_valence": 2.09, "under_conduction": 3.47}, "from the edges of amorphous SiO₂, eV": {"over_valence": 2.83, "under_conduction": 4.64}}}, {"charges": "+1/0", "eV": {"HSE06": 1.92, "HISS": 2.32, "TASK": 1.19, "r²SCAN": 1.0}, "against amorphous HfO₂": {"in the gap": ["HSE06", "HISS", "TASK", "r²SCAN"]}, "in_HSE06": {"both_charges_can_be_the_lowest": false, "mass_weighted_distortion_angstrom_root_u": 8.6, "note": "The two charges differ in their bonds, so the distortion and any relaxation energy include that rebonding, which may have a barrier.", "from the edges of amorphous HfO₂, eV": {"over_valence": 1.92, "under_conduction": 3.63}, "from the edges of amorphous SiO₂, eV": {"over_valence": 2.66, "under_conduction": 4.81}, "at the fixed atoms of charge 0": {"vertical_level_eV": 0.35, "relaxation_energy_eV": 1.58}, "eV in a cell of twice the area": 2.03}}, {"charges": "0/−1", "eV": {"HSE06": 2.39, "HISS": 3.1, "TASK": 1.66, "r²SCAN": 1.65}, "against amorphous HfO₂": {"in the gap": ["HSE06", "HISS", "TASK", "r²SCAN"]}, "in_HSE06": {"both_charges_can_be_the_lowest": true, "mass_weighted_distortion_angstrom_root_u": 4.2, "from the edges of amorphous HfO₂, eV": {"over_valence": 2.39, "under_conduction": 3.16}, "from the edges of amorphous SiO₂, eV": {"over_valence": 3.13, "under_conduction": 4.34}, "at the fixed atoms of charge 0": {"vertical_level_eV": 3.74, "relaxation_energy_eV": 1.35}, "at the fixed atoms of charge −1": {"vertical_level_eV": 1.09, "relaxation_energy_eV": 1.3}, "eV in a cell of twice the area": 2.39}}], "U = E(q+1) + E(q−1) − 2E(q), in eV, by q": {"+4": {"HSE06": 0.88, "HISS": 0.98, "TASK": 0.41, "r²SCAN": 0.74}, "+3": {"HSE06": -0.2, "HISS": -0.13, "TASK": 0.55, "r²SCAN": -0.12}, "+2": {"HSE06": 0.34, "HISS": 0.31, "TASK": -0.03, "r²SCAN": 0.24}, "+1": {"HSE06": -0.33, "HISS": -0.47, "TASK": -0.34, "r²SCAN": -0.41}, "0": {"HSE06": 0.47, "HISS": 0.78, "TASK": 0.47, "r²SCAN": 0.64}}, "charge_states": [{"charge": "+5", "formation_energy_eV": {"HSE06": -4.04, "HISS": -6.29, "r²SCAN": -0.12}, "in_HSE06": {"net_spin_moment_mu_B": 0, "atoms": [{"atom": "N226", "bonds_angstrom": {"O224": 1.232, "O219": 1.265}, "bond_angles_degrees": [110.9], "iao_charge": 0.34}, {"atom": "Hf1", "bonds_angstrom": {"O210": 1.843, "O215": 2.016, "O47": 2.019, "O79": 2.137, "O161": 2.447, "O224": 2.779}, "iao_charge": 1.57, "iao_charge_in_the_clean_stack": 1.58}, {"atom": "O43", "bonds_angstrom": {"Hf19": 2.039, "Hf14": 2.124, "Hf35": 2.158}, "bond_angles_degrees": [96.5, 97.1, 151.7], "iao_charge": -0.78, "iao_charge_in_the_clean_stack": -0.81}, {"atom": "Hf5", "bonds_angstrom": {"O54": 2.029, "O63": 2.057, "O183": 2.082, "O212": 2.183, "O213": 2.184, "O214": 2.244, "O170": 2.499}, "iao_charge": 1.63, "iao_charge_in_the_clean_stack": 1.62}, {"atom": "O218", "bonds_angstrom": {"Hf13": 1.98, "Hf37": 2.101, "Hf7": 2.149}, "bond_angles_degrees": [101.5, 103.3, 153.7], "iao_charge": -0.72, "iao_charge_in_the_clean_stack": -0.69}, {"atom": "Hf7", "bonds_angstrom": {"O202": 2.043, "O184": 2.052, "O108": 2.084, "O89": 2.103, "O92": 2.12, "O218": 2.149}, "iao_charge": 1.51, "iao_charge_in_the_clean_stack": 1.49}, {"atom": "O211", "bonds_angstrom": {"Hf17": 2.094, "Hf26": 2.115, "Hf2": 2.21, "Hf29": 2.405}, "bond_angles_degrees": [86.6, 97.0, 102.1, 105.5, 125.5, 126.3], "iao_charge": -0.78, "iao_charge_in_the_clean_stack": -0.8}, {"atom": "O219", "bonds_angstrom": {"N226": 1.265, "Hf17": 2.234, "Hf33": 2.289}, "bond_angles_degrees": [100.5, 123.6, 127.6], "iao_charge": -0.36, "iao_charge_in_the_clean_stack": -0.73}], "new_bonds_angstrom": {"Hf1–O161": 2.45, "Hf7–O89": 2.1, "Hf7–O92": 2.12, "Hf7–O218": 2.15, "Hf9–O100": 2.37, "Hf12–O74": 2.4, "Hf13–O70": 2.1, "Hf14–O50": 2.44, "Hf15–O115": 2.36, "Hf16–O65": 2.38, "Hf22–O216": 2.41, "Hf23–O58": 2.48, "Hf27–O105": 2.36, "Hf29–O211": 2.41, "Hf33–O224": 2.39, "Hf35–O184": 2.15, "Hf37–O186": 2.45, "O219–N226": 1.26, "O224–N226": 1.23}, "broken_bonds_angstrom": {"Hf1–O43": 3.22, "Hf5–O218": 3.35, "Hf7–O211": 3.44, "Hf7–O219": 3.71, "Hf7–O224": 3.62, "Hf9–O204": 3.64, "Hf11–O65": 3.55, "Hf12–O194": 3.48, "Hf13–O184": 3.71, "Hf15–O63": 3.34, "Hf27–O70": 3.05, "Hf31–O89": 3.29, "Hf32–O54": 3.29, "Hf35–O224": 3.67}, "largest_move_of_a_host_atom_angstrom": {"within 5 Å": 1.81, "beyond": 1.31}, "localised_orbitals": [{"eV": 2.61, "spin": "both", "filling": 0.0, "share_on_the_near_atoms": 0.96, "largest_shares": {"N226": 0.47, "O224": 0.23, "O219": 0.16}}], "included_correction_for_periodic_images_eV": 1.07, "near_atoms_angstrom": {"O224": [0.84, 0.05, 1.15], "N226": [1.39, 0.84, 0.39], "O219": [0.78, 1.95, 0.37], "Hf37": [-0.76, -0.33, -2.05], "O202": [0.93, 0.98, -2.08], "O107": [-2.32, 0.9, 0.78], "Hf33": [-0.82, 1.57, 1.97], "O181": [-1.18, -2.2, -1.19], "O184": [2.62, -1.5, -0.38], "O119": [-2.3, -1.8, 1.1], "O218": [0.88, -1.51, -2.63], "O186": [-1.79, 1.88, -1.81], "Hf7": [2.53, -0.28, -2.03], "O77": [-1.37, -0.09, 3.04], "O73": [-2.82, -0.48, -1.86], "O215": [1.05, 2.0, 2.93], "O106": [-1.46, 3.31, 1.03], "O63": [-1.0, 0.3, -3.91], "O108": [4.05, 0.49, -0.82], "Hf1": [2.33, 0.53, 3.45], "Hf17": [1.62, 3.97, -0.09], "O47": [1.77, -1.38, 3.79], "O211": [2.65, 3.14, -1.71], "O79": [3.91, 0.72, 2.03], "Hf35": [4.37, -0.86, 0.7], "Hf26": [1.79, 2.43, -3.51], "O89": [3.48, 1.18, -3.2], "O183": [1.62, 0.61, -4.63], "Hf13": [1.74, -2.95, -3.68], "O161": [0.49, 0.42, 5.05], "O92": [3.44, -1.56, -3.45], "O43": [4.25, -1.91, 2.58], "Hf2": [4.67, 2.24, -1.62], "Hf5": [0.01, -0.26, -5.61], "O212": [1.64, -1.7, -5.4], "Hf19": [3.21, -2.91, 4.01], "O210": [3.45, 1.26, 4.72], "O214": [-0.95, -2.29, -5.53], "O54": [-0.02, 1.63, -6.34], "Hf14": [-5.42, -3.48, 2.06], "Hf29": [3.74, 5.16, -2.43], "O170": [-2.02, -0.17, -7.07], "O213": [0.19, -1.12, -7.61]}}, "higher_forms_without_the_electronic_search": {"r²SCAN": [{"eV_higher": 0.05, "net_spin_moment_mu_B": 0, "new_bonds_angstrom": {"Hf1–O161": 2.77, "Hf7–O89": 2.1, "Hf7–O92": 2.1, "Hf7–O218": 2.15, "Hf9–O100": 2.36, "Hf12–O74": 2.37, "Hf13–O70": 2.1, "Hf14–O50": 2.45, "Hf15–O115": 2.4, "Hf16–O65": 2.37, "Hf22–O216": 2.45, "Hf23–O58": 2.54, "Hf27–O105": 2.38, "Hf29–O211": 2.38, "Hf33–O224": 2.46, "Hf35–O184": 2.16, "Hf37–O186": 2.51, "Hf37–N226": 2.44, "O219–N226": 1.3, "O224–N226": 1.23}, "broken_bonds_angstrom": {"Hf1–O43": 3.07, "Hf1–O224": 2.94, "Hf5–O218": 3.31, "Hf7–O211": 3.46, "Hf7–O219": 3.72, "Hf7–O224": 3.84, "Hf9–O204": 3.61, "Hf11–O65": 3.52, "Hf12–O194": 3.52, "Hf13–O184": 3.73, "Hf15–O63": 3.34, "Hf22–O102": 3.27, "Hf27–O70": 3.01, "Hf31–O89": 3.23, "Hf32–O54": 3.26, "Hf35–O224": 3.92, "Hf37–O184": 3.79}}]}}, {"charge": "+4", "formation_energy_eV": {"HSE06": -2.8, "HISS": -4.67, "r²SCAN": 0.44}, "in_HSE06": {"net_spin_moment_mu_B": 1, "atoms": [{"atom": "N226", "bonds_angstrom": {"O224": 1.305, "O219": 1.38, "Hf37": 2.511}, "bond_angles_degrees": [108.3, 110.9, 129.9], "iao_charge": 0.09}, {"atom": "Hf1", "bonds_angstrom": {"O210": 1.867, "O215": 2.02, "O47": 2.036, "O79": 2.056, "O224": 2.459}, "iao_charge": 1.59, "iao_charge_in_the_clean_stack": 1.58}, {"atom": "O43", "bonds_angstrom": {"Hf19": 2.056, "Hf14": 2.162, "Hf35": 2.168}, "bond_angles_degrees": [95.2, 96.0, 154.9], "iao_charge": -0.79, "iao_charge_in_the_clean_stack": -0.81}, {"atom": "Hf5", "bonds_angstrom": {"O63": 2.046, "O54": 2.054, "O183": 2.061, "O212": 2.186, "O213": 2.218, "O214": 2.254, "O170": 2.494}, "iao_charge": 1.64, "iao_charge_in_the_clean_stack": 1.62}, {"atom": "O218", "bonds_angstrom": {"Hf13": 1.985, "Hf37": 2.104, "Hf7": 2.122}, "bond_angles_degrees": [99.2, 103.3, 156.6], "iao_charge": -0.71, "iao_charge_in_the_clean_stack": -0.69}, {"atom": "Hf7", "bonds_angstrom": {"O202": 2.034, "O108": 2.057, "O184": 2.069, "O89": 2.111, "O218": 2.122, "O92": 2.134}, "iao_charge": 1.51, "iao_charge_in_the_clean_stack": 1.49}, {"atom": "O211", "bonds_angstrom": {"Hf17": 2.114, "Hf26": 2.123, "Hf2": 2.201, "Hf29": 2.33}, "bond_angles_degrees": [87.8, 100.3, 102.8, 104.3, 125.2, 125.7], "iao_charge": -0.77, "iao_charge_in_the_clean_stack": -0.8}, {"atom": "O219", "bonds_angstrom": {"N226": 1.38, "Hf33": 2.213, "Hf17": 2.222}, "bond_angles_degrees": [88.3, 119.6, 149.3], "iao_charge": -0.49, "iao_charge_in_the_clean_stack": -0.73}], "new_bonds_angstrom": {"Hf7–O89": 2.11, "Hf7–O92": 2.13, "Hf7–O218": 2.12, "Hf9–O100": 2.36, "Hf12–O74": 2.41, "Hf13–O70": 2.11, "Hf14–O50": 2.44, "Hf15–O115": 2.42, "Hf16–O65": 2.36, "Hf22–O216": 2.47, "Hf23–O58": 2.67, "Hf27–O105": 2.4, "Hf29–O211": 2.33, "Hf33–O224": 2.35, "Hf35–O184": 2.13, "Hf37–O186": 2.43, "Hf37–N226": 2.51, "O219–N226": 1.38, "O224–N226": 1.3}, "broken_bonds_angstrom": {"Hf1–O43": 3.02, "Hf5–O218": 3.34, "Hf7–O211": 3.42, "Hf7–O219": 3.62, "Hf7–O224": 3.74, "Hf9–O204": 3.62, "Hf11–O65": 3.56, "Hf12–O194": 3.5, "Hf13–O184": 3.63, "Hf15–O63": 3.29, "Hf27–O70": 3.06, "Hf30–O84": 2.85, "Hf31–O89": 3.26, "Hf32–O54": 3.09, "Hf35–O224": 3.75}, "largest_move_of_a_host_atom_angstrom": {"within 5 Å": 1.81, "beyond": 1.29}, "hirshfeld_spins": {"N226": 0.51, "O224": 0.23, "O219": 0.13}, "hyperfine_couplings_MHz": [{"atom": "N226", "isotope": "N-14", "isotropic": 37.4, "principal_values": [1.6, 3.2, 107.6]}, {"atom": "O224", "isotope": "O-17", "isotropic": -23.2, "principal_values": [-105.6, 16.7, 19.3]}, {"atom": "O219", "isotope": "O-17", "isotropic": -15.9, "principal_values": [-62.6, 6.4, 8.5]}, {"atom": "Hf37", "isotope": "Hf-177", "isotropic": 25.0, "principal_values": [23.3, 23.6, 28.3]}], "localised_orbitals": [{"eV": 0.34, "spin": "up", "filling": 1.0, "share_on_the_near_atoms": 0.94, "largest_shares": {"N226": 0.41, "O224": 0.24, "O219": 0.17}}, {"eV": 3.41, "spin": "down", "filling": 0.0, "share_on_the_near_atoms": 0.92, "largest_shares": {"N226": 0.42, "O224": 0.18, "O219": 0.11, "Hf37": 0.07}}], "included_correction_for_periodic_images_eV": 0.4, "near_atoms_angstrom": {"N226": [0.71, 0.47, 0.1], "O224": [0.85, -0.06, 1.29], "O219": [0.66, 1.84, 0.25], "Hf37": [-0.67, -0.28, -1.85], "Hf33": [-0.74, 1.54, 1.93], "O107": [-2.3, 0.89, 0.77], "O202": [1.02, 1.09, -2.25], "O181": [-1.13, -2.19, -1.12], "O218": [0.9, -1.48, -2.58], "O184": [2.7, -1.53, -0.42], "O119": [-2.27, -1.83, 1.14], "O186": [-1.76, 1.9, -1.8], "Hf7": [2.54, -0.25, -2.04], "O77": [-1.39, -0.08, 3.03], "O73": [-2.75, -0.49, -1.83], "O215": [1.06, 1.99, 2.95], "O106": [-1.48, 3.31, 1.05], "O63": [-0.94, 0.28, -3.82], "Hf1": [2.43, 0.51, 3.07], "O108": [3.99, 0.55, -0.82], "Hf17": [1.59, 3.83, -0.06], "O47": [1.76, -1.29, 3.75], "O211": [2.7, 3.15, -1.73], "O79": [4.09, 0.74, 1.88], "Hf35": [4.44, -0.87, 0.61], "Hf26": [1.86, 2.44, -3.55], "O89": [3.54, 1.16, -3.26], "Hf13": [1.74, -2.93, -3.64], "O183": [1.67, 0.64, -4.72], "O92": [3.45, -1.57, -3.44], "O43": [4.21, -1.86, 2.52], "Hf2": [4.7, 2.25, -1.66], "Hf5": [0.01, -0.25, -5.55], "O210": [3.37, 1.27, 4.5], "Hf19": [3.17, -2.86, 3.99], "O212": [1.64, -1.69, -5.36], "O214": [-0.93, -2.3, -5.5], "O54": [-0.08, 1.68, -6.25], "Hf14": [-5.43, -3.48, 2.07], "Hf29": [3.73, 5.14, -2.39], "O170": [-2.0, -0.17, -7.03], "O213": [0.21, -1.11, -7.58]}}, "higher_forms_without_the_electronic_search": {"r²SCAN": [{"eV_higher": 0.7, "net_spin_moment_mu_B": 1, "new_bonds_angstrom": {"Hf7–O89": 2.07, "Hf7–O92": 2.08, "Hf7–O183": 2.49, "Hf13–O70": 2.07, "Hf27–O105": 2.83, "Hf29–O211": 2.53, "Hf37–N226": 2.71, "O219–N226": 1.41, "O224–N226": 1.31}, "broken_bonds_angstrom": {"Hf7–O211": 3.31, "Hf7–O219": 3.9, "Hf7–O224": 3.49, "Hf27–O70": 3.03, "Hf31–O89": 3.01}}, {"eV_higher": 3.57, "net_spin_moment_mu_B": 1, "new_bonds_angstrom": {"Hf13–O70": 2.23, "Hf22–O216": 2.52, "Hf27–O105": 2.69, "Hf33–N226": 2.18, "Hf37–N226": 2.3, "O80–O107": 1.49, "O219–N226": 1.37}, "broken_bonds_angstrom": {"Hf27–O70": 3.0, "Hf31–O89": 3.04}}]}}, {"charge": "+3", "formation_energy_eV": {"HSE06": -0.68, "HISS": -2.06, "r²SCAN": 1.74}, "in_HSE06": {"net_spin_moment_mu_B": 2, "atoms": [{"atom": "N226", "bonds_angstrom": {"O181": 1.218, "Hf37": 2.329, "Hf7": 2.348, "Hf33": 2.539}, "bond_angles_degrees": [76.2, 86.1, 96.7, 115.2, 119.9, 142.8], "iao_charge": -0.18}, {"atom": "O181", "bonds_angstrom": {"N226": 1.218, "Hf37": 2.356}, "bond_angles_degrees": [73.7], "iao_charge": -0.15, "iao_charge_in_the_clean_stack": -0.73}, {"atom": "Hf11", "bonds_angstrom": {"O84": 2.011, "O194": 2.025, "O163": 2.074, "O204": 2.182, "O69": 2.23, "O65": 2.392}, "iao_charge": 1.63, "iao_charge_in_the_clean_stack": 1.6}, {"atom": "Hf18", "bonds_angstrom": {"O84": 2.009, "O73": 2.057, "O86": 2.087, "O119": 2.096, "O171": 2.148, "O55": 2.191}, "iao_charge": 1.61, "iao_charge_in_the_clean_stack": 1.58}, {"atom": "Hf27", "bonds_angstrom": {"O157": 1.918, "O81": 2.006, "O223": 2.049, "O178": 2.159, "O99": 2.31}, "iao_charge": 1.67, "iao_charge_in_the_clean_stack": 1.65}, {"atom": "O70", "bonds_angstrom": {"Hf12": 2.041, "Hf4": 2.139, "Hf13": 2.279}, "bond_angles_degrees": [99.9, 102.3, 143.5], "iao_charge": -0.81, "iao_charge_in_the_clean_stack": -0.83}, {"atom": "Hf30", "bonds_angstrom": {"O97": 2.011, "O86": 2.049, "O64": 2.051, "O109": 2.089, "O101": 2.11, "O82": 2.171}, "iao_charge": 1.54, "iao_charge_in_the_clean_stack": 1.56}, {"atom": "O84", "bonds_angstrom": {"Hf18": 2.009, "Hf11": 2.011, "Hf39": 2.487}, "bond_angles_degrees": [100.1, 122.2, 136.2], "iao_charge": -0.78, "iao_charge_in_the_clean_stack": -0.79}], "new_bonds_angstrom": {"Hf7–N226": 2.35, "Hf13–O70": 2.28, "Hf22–O216": 2.22, "Hf33–N226": 2.54, "Hf37–O186": 2.29, "Hf37–N226": 2.33, "O181–N226": 1.22}, "broken_bonds_angstrom": {"Hf11–O181": 3.22, "Hf18–O181": 3.34, "Hf27–O70": 3.24, "Hf30–O84": 3.2, "Hf31–O85": 2.95}, "largest_move_of_a_host_atom_angstrom": {"within 5 Å": 1.59, "beyond": 0.8}, "hirshfeld_spins": {"N226": 0.87, "O181": 0.73}, "hyperfine_couplings_MHz": [{"atom": "O181", "isotope": "O-17", "isotropic": -36.4, "principal_values": [-85.6, -57.6, 34.0]}, {"atom": "N226", "isotope": "N-14", "isotropic": 16.5, "principal_values": [-11.0, 26.1, 34.4]}, {"atom": "Hf7", "isotope": "Hf-177", "isotropic": 26.8, "principal_values": [23.0, 23.2, 34.1]}, {"atom": "Hf37", "isotope": "Hf-177", "isotropic": -9.8, "principal_values": [-13.5, -12.6, -3.4]}], "localised_orbitals": [{"eV": -0.24, "spin": "up", "filling": 1.0, "share_on_the_near_atoms": 0.87, "largest_shares": {"N226": 0.34, "O181": 0.26, "O119": 0.1}}, {"eV": 0.23, "spin": "up", "filling": 1.0, "share_on_the_near_atoms": 0.92, "largest_shares": {"N226": 0.41, "O181": 0.3, "O107": 0.07}}, {"eV": 3.05, "spin": "down", "filling": 0.0, "share_on_the_near_atoms": 0.94, "largest_shares": {"N226": 0.39, "O181": 0.28, "Hf37": 0.1}}, {"eV": 3.8, "spin": "down", "filling": 0.0, "share_on_the_near_atoms": 0.93, "largest_shares": {"N226": 0.39, "O181": 0.31, "Hf7": 0.07}}], "included_correction_for_periodic_images_eV": 0.21, "near_atoms_angstrom": {"N226": [0.01, -0.34, 0.02], "O181": [-0.32, -1.45, -0.35], "Hf7": [2.05, 0.57, -0.71], "O219": [0.98, 2.03, 0.32], "Hf37": [-0.74, -0.01, -2.16], "Hf33": [-0.57, 1.51, 1.65], "O107": [-2.3, 0.94, 0.67], "O224": [2.41, -0.29, 1.1], "O202": [0.9, 1.12, -2.31], "O184": [2.11, -1.52, -1.43], "O77": [-1.21, -0.18, 2.8], "O73": [-2.56, -0.76, -1.75], "O119": [-2.35, -1.92, 1.0], "O186": [-1.9, 1.96, -2.11], "O215": [1.14, 1.66, 2.94], "O218": [0.13, -1.31, -3.36], "O106": [-1.38, 3.31, 0.91], "O163": [0.8, -3.86, 0.41], "Hf18": [-3.56, -2.21, -0.69], "O204": [0.86, -3.87, -2.13], "Hf13": [1.81, -2.4, -3.43], "O84": [-2.41, -3.71, -1.38], "O171": [-4.6, -0.81, 0.56], "Hf11": [-0.71, -4.62, -0.81], "O194": [0.35, 4.7, -1.19], "O69": [-1.43, -4.88, 1.29], "O101": [-3.09, 4.56, -1.22], "O86": [-4.21, -3.72, 0.61], "O55": [-4.78, -1.77, -2.46], "O109": [-3.88, 4.01, 1.26], "O65": [-1.28, -5.19, -3.06], "O99": [2.53, 4.57, -3.57], "O70": [1.26, -4.17, -4.76], "Hf12": [0.63, 5.45, -3.4], "O97": [5.0, 4.18, -0.95], "O178": [2.08, 3.25, -5.66], "Hf39": [-3.24, -5.37, -3.04], "Hf30": [-4.66, 5.41, -0.08], "O82": [-5.02, -4.69, -2.03], "Hf4": [0.7, -3.13, -6.54], "O64": [4.93, -5.25, 1.36], "O81": [4.49, -4.82, -4.49], "Hf27": [3.61, 4.76, -5.6], "O223": [5.11, 3.52, -6.24], "O157": [3.47, -5.41, -7.32]}}, "change of HSE06's formation energy in a cell of twice the area, eV": -0.12, "higher_forms_without_the_electronic_search": {"HSE06": [{"eV_higher": 0.16, "net_spin_moment_mu_B": 0, "new_bonds_angstrom": {"Hf7–O89": 2.15, "Hf7–O92": 2.32, "Hf7–O218": 2.1, "Hf7–N226": 2.4, "Hf9–O100": 2.36, "Hf12–O74": 2.45, "Hf13–O70": 2.14, "Hf14–O50": 2.42, "Hf15–O115": 2.44, "Hf16–O65": 2.32, "Hf22–O216": 2.44, "Hf27–O105": 2.4, "Hf29–O211": 2.33, "Hf33–O224": 2.26, "Hf35–O184": 2.11, "Hf37–O186": 2.37, "Hf37–N226": 2.44, "O219–N226": 1.47, "O224–N226": 1.41}, "broken_bonds_angstrom": {"Hf1–O43": 2.95, "Hf5–O218": 3.37, "Hf7–O211": 3.31, "Hf7–O219": 3.28, "Hf7–O224": 3.39, "Hf9–O204": 3.61, "Hf11–O65": 3.59, "Hf12–O194": 3.41, "Hf13–O184": 3.56, "Hf15–O63": 3.24, "Hf27–O70": 3.08, "Hf31–O89": 3.35, "Hf35–O224": 3.65}}], "r²SCAN": [{"eV_higher": 0.2, "net_spin_moment_mu_B": 0, "new_bonds_angstrom": {"Hf7–O89": 2.15, "Hf7–O92": 2.3, "Hf7–O218": 2.11, "Hf7–N226": 2.41, "Hf9–O100": 2.35, "Hf12–O74": 2.44, "Hf13–O70": 2.14, "Hf14–O50": 2.41, "Hf15–O115": 2.44, "Hf16–O65": 2.31, "Hf22–O216": 2.4, "Hf27–O105": 2.41, "Hf29–O211": 2.33, "Hf33–O224": 2.28, "Hf35–O184": 2.12, "Hf37–O186": 2.37, "Hf37–N226": 2.43, "O219–N226": 1.5, "O224–N226": 1.42}, "broken_bonds_angstrom": {"Hf1–O43": 2.92, "Hf5–O218": 3.36, "Hf7–O211": 3.31, "Hf7–O219": 3.3, "Hf7–O224": 3.41, "Hf9–O204": 3.61, "Hf11–O65": 3.59, "Hf12–O194": 3.4, "Hf13–O184": 3.56, "Hf15–O63": 3.26, "Hf22–O102": 3.33, "Hf27–O70": 3.07, "Hf31–O89": 3.34, "Hf35–O224": 3.63, "Hf37–O184": 3.97}}, {"eV_higher": 0.54, "net_spin_moment_mu_B": 2, "new_bonds_angstrom": {"Hf7–O89": 2.07, "Hf7–O92": 2.09, "Hf7–O183": 2.52, "Hf13–O70": 2.08, "Hf27–O105": 2.81, "Hf29–O211": 2.5, "Hf33–N226": 2.58, "Hf37–N226": 2.46, "O224–N226": 1.25}, "broken_bonds_angstrom": {"Hf7–O211": 3.3, "Hf7–O219": 4.1, "Hf7–O224": 3.61, "Hf27–O70": 3.05, "Hf31–O89": 3.02, "Hf35–O224": 2.96}}, {"eV_higher": 0.59, "net_spin_moment_mu_B": 2, "new_bonds_angstrom": {"Hf1–N226": 2.53, "Hf7–O89": 2.07, "Hf7–O92": 2.09, "Hf7–O183": 2.53, "Hf13–O70": 2.08, "Hf27–O105": 2.8, "Hf29–O211": 2.51, "Hf33–O224": 2.52, "Hf37–O224": 2.42, "O224–N226": 1.25}, "broken_bonds_angstrom": {"Hf1–O224": 3.54, "Hf7–O211": 3.3, "Hf7–O219": 4.1, "Hf7–O224": 3.7, "Hf27–O70": 3.05, "Hf31–O89": 3.02, "Hf35–O224": 4.16}}, {"eV_higher": 0.72, "net_spin_moment_mu_B": 0, "new_bonds_angstrom": {"Hf7–O89": 2.08, "Hf7–O92": 2.09, "Hf7–O183": 2.51, "Hf7–O218": 2.76, "Hf13–O70": 2.08, "Hf27–O105": 2.79, "Hf29–O211": 2.48, "Hf33–N226": 2.25, "Hf37–N226": 2.57, "O219–N226": 1.53, "O224–N226": 1.41}, "broken_bonds_angstrom": {"Hf7–O211": 3.31, "Hf7–O219": 3.85, "Hf7–O224": 3.46, "Hf27–O70": 3.07, "Hf31–O89": 3.02}}, {"eV_higher": 0.94, "net_spin_moment_mu_B": 0, "new_bonds_angstrom": {"Hf7–O89": 2.24, "Hf7–N226": 2.26, "Hf13–O70": 2.21, "Hf27–O105": 2.82, "Hf37–N226": 2.87, "O219–N226": 1.46, "O224–N226": 1.47}, "broken_bonds_angstrom": {"Hf27–O70": 2.93, "Hf31–O89": 3.49}}, {"eV_higher": 3.0, "net_spin_moment_mu_B": 0, "new_bonds_angstrom": {"Hf7–N226": 2.31, "Hf33–N226": 2.1, "Hf37–N226": 2.21, "O80–O107": 1.49, "O219–N226": 1.55}, "broken_bonds_angstrom": {"Hf28–O89": 2.85}}]}}, {"charge": "+2", "formation_energy_eV": {"HSE06": 1.23, "HISS": 0.41, "r²SCAN": 2.92}, "in_HSE06": {"net_spin_moment_mu_B": 1, "atoms": [{"atom": "N226", "bonds_angstrom": {"O181": 1.302, "Hf37": 2.151, "Hf7": 2.262, "Hf33": 2.264}, "bond_angles_degrees": [71.4, 87.6, 101.2, 116.8, 127.4, 139.2], "iao_charge": -0.35}, {"atom": "O181", "bonds_angstrom": {"N226": 1.302, "Hf37": 2.129}, "bond_angles_degrees": [73.2], "iao_charge": -0.29, "iao_charge_in_the_clean_stack": -0.73}, {"atom": "Hf11", "bonds_angstrom": {"O84": 2.003, "O194": 2.023, "O163": 2.066, "O204": 2.187, "O69": 2.225, "O65": 2.417}, "iao_charge": 1.63, "iao_charge_in_the_clean_stack": 1.6}, {"atom": "Hf18", "bonds_angstrom": {"O84": 2.009, "O73": 2.049, "O119": 2.081, "O86": 2.1, "O171": 2.145, "O55": 2.189}, "iao_charge": 1.61, "iao_charge_in_the_clean_stack": 1.58}, {"atom": "Hf27", "bonds_angstrom": {"O157": 1.928, "O81": 2.004, "O223": 2.059, "O178": 2.169, "O99": 2.287, "O105": 2.695}, "iao_charge": 1.66, "iao_charge_in_the_clean_stack": 1.65}, {"atom": "O70", "bonds_angstrom": {"Hf12": 2.042, "Hf4": 2.129, "Hf13": 2.27}, "bond_angles_degrees": [99.9, 102.8, 143.8], "iao_charge": -0.81, "iao_charge_in_the_clean_stack": -0.83}, {"atom": "Hf30", "bonds_angstrom": {"O97": 2.022, "O86": 2.047, "O64": 2.051, "O109": 2.094, "O101": 2.107, "O82": 2.173}, "iao_charge": 1.54, "iao_charge_in_the_clean_stack": 1.56}, {"atom": "O84", "bonds_angstrom": {"Hf11": 2.003, "Hf18": 2.009, "Hf39": 2.497}, "bond_angles_degrees": [100.4, 123.0, 135.1], "iao_charge": -0.78, "iao_charge_in_the_clean_stack": -0.79}], "new_bonds_angstrom": {"Hf7–N226": 2.26, "Hf13–O70": 2.27, "Hf22–O216": 2.26, "Hf27–O105": 2.7, "Hf33–N226": 2.26, "Hf37–O186": 2.45, "Hf37–N226": 2.15, "O181–N226": 1.3}, "broken_bonds_angstrom": {"Hf11–O181": 3.3, "Hf18–O181": 3.32, "Hf27–O70": 3.28, "Hf30–O84": 3.22, "Hf31–O85": 2.99}, "largest_move_of_a_host_atom_angstrom": {"within 5 Å": 1.66, "beyond": 0.81}, "hirshfeld_spins": {"O181": 0.42, "N226": 0.39}, "hyperfine_couplings_MHz": [{"atom": "O181", "isotope": "O-17", "isotropic": -42.9, "principal_values": [-201.8, 33.7, 39.3]}, {"atom": "Hf7", "isotope": "Hf-177", "isotropic": 76.3, "principal_values": [69.4, 69.8, 89.7]}, {"atom": "N226", "isotope": "N-14", "isotropic": 13.4, "principal_values": [-10.9, -9.2, 60.4]}, {"atom": "O107", "isotope": "O-17", "isotropic": -11.6, "principal_values": [-20.7, -7.1, -7.0]}], "localised_orbitals": [{"eV": 0.6, "spin": "up", "filling": 1.0, "share_on_the_near_atoms": 0.93, "largest_shares": {"N226": 0.35, "O181": 0.32, "O119": 0.06, "Hf37": 0.05}}, {"eV": 0.73, "spin": "up", "filling": 1.0, "share_on_the_near_atoms": 0.94, "largest_shares": {"N226": 0.43, "O181": 0.28}}, {"eV": 0.94, "spin": "down", "filling": 1.0, "share_on_the_near_atoms": 0.94, "largest_shares": {"N226": 0.38, "O181": 0.3, "Hf37": 0.09}}, {"eV": 3.84, "spin": "down", "filling": 0.0, "share_on_the_near_atoms": 0.93, "largest_shares": {"O181": 0.36, "N226": 0.35, "Hf7": 0.07}}], "included_correction_for_periodic_images_eV": 0.08, "near_atoms_angstrom": {"N226": [-0.04, -0.12, -0.01], "O181": [-0.35, -1.34, -0.34], "Hf37": [-0.66, -0.13, -2.07], "Hf33": [-0.56, 1.41, 1.57], "Hf7": [1.97, 0.65, -0.72], "O219": [1.02, 2.12, 0.34], "O224": [2.4, -0.3, 1.06], "O107": [-2.39, 0.93, 0.73], "O202": [0.9, 1.13, -2.38], "O184": [2.08, -1.5, -1.46], "O77": [-1.25, -0.22, 2.82], "O73": [-2.56, -0.74, -1.73], "O119": [-2.37, -1.93, 1.03], "O186": [-1.92, 1.97, -2.08], "O215": [1.11, 1.57, 2.92], "O106": [-1.39, 3.27, 0.9], "O218": [0.17, -1.34, -3.41], "O163": [0.79, -3.85, 0.42], "Hf18": [-3.54, -2.2, -0.68], "O204": [0.87, -3.85, -2.13], "Hf13": [1.86, -2.39, -3.45], "O84": [-2.41, -3.71, -1.38], "Hf11": [-0.71, -4.59, -0.8], "O171": [-4.63, -0.85, 0.59], "O194": [0.35, 4.73, -1.2], "O69": [-1.44, -4.89, 1.28], "O55": [-4.76, -1.75, -2.44], "O101": [-3.11, 4.56, -1.21], "O86": [-4.22, -3.72, 0.61], "O109": [-3.9, 4.0, 1.26], "O65": [-1.29, -5.18, -3.07], "O99": [2.54, 4.6, -3.58], "O70": [1.26, -4.15, -4.76], "Hf12": [0.63, 5.47, -3.39], "O97": [4.99, 4.19, -0.99], "O178": [2.11, 3.25, -5.67], "Hf39": [-3.25, -5.38, -3.03], "O82": [-5.02, -4.67, -2.02], "Hf30": [-4.68, 5.41, -0.08], "O105": [5.05, 3.83, -3.45], "Hf4": [0.72, -3.12, -6.54], "O64": [4.91, -5.23, 1.36], "O81": [4.49, -4.76, -4.5], "Hf27": [3.66, 4.76, -5.57], "O223": [5.16, 3.53, -6.26], "O157": [3.51, -5.4, -7.3]}}, "higher_forms_without_the_electronic_search": {"HSE06": [{"eV_higher": 0.18, "net_spin_moment_mu_B": 1, "new_bonds_angstrom": {"Hf13–O70": 2.18, "Hf22–O216": 2.53, "Hf27–O105": 2.59, "Hf33–N226": 2.15, "Hf37–O184": 2.52, "Hf37–N226": 2.3, "O107–N226": 1.38}, "broken_bonds_angstrom": {"Hf27–O70": 3.09, "Hf31–O89": 2.93}}], "r²SCAN": [{"eV_higher": 0.1, "net_spin_moment_mu_B": 1, "new_bonds_angstrom": {"Hf13–O70": 2.2, "Hf22–O216": 2.49, "Hf27–O105": 2.63, "Hf33–N226": 2.15, "Hf37–N226": 2.3, "O107–N226": 1.4}, "broken_bonds_angstrom": {"Hf27–O70": 3.06, "Hf31–O89": 2.88}}, {"eV_higher": 0.24, "net_spin_moment_mu_B": 1, "new_bonds_angstrom": {"Hf7–N226": 2.28, "Hf13–O70": 2.25, "Hf27–O105": 2.75, "Hf33–N226": 2.21, "Hf37–N226": 2.34, "O219–N226": 1.39}, "broken_bonds_angstrom": {"Hf27–O70": 2.97, "Hf31–O89": 3.01}}, {"eV_higher": 0.38, "net_spin_moment_mu_B": 1, "new_bonds_angstrom": {"Hf6–N226": 2.38, "Hf13–O70": 2.17, "Hf22–O216": 2.55, "Hf27–O105": 2.63, "Hf33–N226": 2.24, "Hf37–O107": 2.29, "Hf38–N226": 2.28, "O107–N226": 1.37}, "broken_bonds_angstrom": {"Hf6–O107": 3.27, "Hf27–O70": 3.04, "Hf31–O89": 2.88, "Hf38–O107": 3.17}}, {"eV_higher": 1.12, "net_spin_moment_mu_B": 1, "new_bonds_angstrom": {"Hf7–O89": 2.09, "Hf7–O92": 2.1, "Hf7–O183": 2.46, "Hf7–O218": 2.66, "Hf13–O70": 2.08, "Hf27–O105": 2.75, "Hf29–O211": 2.46, "Hf33–N226": 2.27, "Hf37–N226": 2.22, "O224–N226": 1.35}, "broken_bonds_angstrom": {"Hf7–O211": 3.34, "Hf7–O219": 4.11, "Hf7–O224": 3.67, "Hf27–O70": 3.08, "Hf31–O89": 3.02, "Hf35–O224": 2.94}}, {"eV_higher": 2.52, "net_spin_moment_mu_B": 1, "new_bonds_angstrom": {"Hf7–N226": 2.27, "Hf33–N226": 2.1, "Hf37–N226": 2.13, "O80–O107": 1.5}}, {"eV_higher": 3.29, "net_spin_moment_mu_B": 1, "new_bonds_angstrom": {"Hf7–O89": 2.18, "Hf7–O92": 2.15, "Hf7–O183": 2.3, "Hf7–O218": 2.46, "Hf13–O70": 2.08, "Hf27–O105": 2.7, "Hf29–O211": 2.53, "Hf33–N226": 2.25, "Hf37–N226": 2.49, "O219–N226": 1.5, "O224–N226": 1.42}, "broken_bonds_angstrom": {"Hf7–O211": 3.27, "Hf7–O219": 3.87, "Hf7–O224": 3.59, "Hf13–O184": 2.84, "Hf27–O70": 3.07, "Hf31–O89": 2.92}}]}}, {"charge": "+1", "formation_energy_eV": {"HSE06": 3.49, "HISS": 3.2, "r²SCAN": 4.34}, "in_HSE06": {"net_spin_moment_mu_B": 0, "atoms": [{"atom": "N226", "bonds_angstrom": {"O219": 1.521, "Hf33": 2.115, "Hf7": 2.17, "Hf37": 2.193}, "bond_angles_degrees": [67.1, 73.6, 91.0, 124.8, 129.0, 139.0], "iao_charge": -0.55}], "new_bonds_angstrom": {"Hf7–N226": 2.17, "Hf33–N226": 2.12, "Hf37–N226": 2.19, "O219–N226": 1.52}, "largest_move_of_a_host_atom_angstrom": {"within 5 Å": 0.57, "beyond": 0.15}, "localised_orbitals": [{"eV": -0.14, "spin": "both", "filling": 1.0, "share_on_the_near_atoms": 0.62, "largest_shares": {"N226": 0.24, "O107": 0.14, "O219": 0.08, "O97": 0.06}}, {"eV": 0.66, "spin": "both", "filling": 1.0, "share_on_the_near_atoms": 0.9, "largest_shares": {"N226": 0.52, "O219": 0.17}}], "included_correction_for_periodic_images_eV": 0.03, "near_atoms_angstrom": {"N226": [0.09, 0.56, -0.06], "Hf37": [-0.66, -0.31, -1.92], "O219": [0.75, 1.92, 0.06], "Hf33": [-0.66, 1.43, 1.72], "Hf7": [2.12, 0.58, -0.84], "O224": [2.54, -0.19, 0.99], "O107": [-2.46, 0.96, 0.88], "O181": [-1.08, -2.27, -1.23], "O202": [0.98, 0.97, -2.48], "O184": [2.07, -1.53, -1.39], "O73": [-2.65, -0.38, -1.51], "O119": [-2.21, -1.85, 1.21], "O77": [-1.25, -0.16, 2.94], "O186": [-1.85, 2.05, -2.08], "O215": [1.14, 1.61, 2.85], "O218": [0.29, -1.38, -3.38], "O106": [-1.38, 3.29, 0.95]}}, "change of HSE06's formation energy in a cell of twice the area, eV": -0.12, "higher_forms_without_the_electronic_search": {"HSE06": [{"eV_higher": 0.23, "net_spin_moment_mu_B": 2, "new_bonds_angstrom": {"Hf7–N226": 2.41, "Hf33–N226": 2.25, "Hf37–N226": 2.27}}], "r²SCAN": [{"eV_higher": 0.03, "net_spin_moment_mu_B": 2, "new_bonds_angstrom": {"Hf7–N226": 2.4, "Hf33–N226": 2.24, "Hf37–N226": 2.26}}, {"eV_higher": 0.13, "net_spin_moment_mu_B": 0, "new_bonds_angstrom": {"Hf33–N226": 2.04, "Hf37–N226": 2.22, "O107–N226": 1.5}, "broken_bonds_angstrom": {"Hf37–O184": 3.16}}, {"eV_higher": 0.65, "net_spin_moment_mu_B": 0, "new_bonds_angstrom": {"Hf7–N226": 2.14, "Hf13–O70": 2.23, "Hf22–O216": 2.27, "Hf27–O105": 2.57, "Hf33–N226": 2.17, "Hf37–O186": 2.46, "Hf37–N226": 2.12, "O181–N226": 1.47}, "broken_bonds_angstrom": {"Hf11–O65": 3.2, "Hf18–O181": 3.12, "Hf27–O70": 3.31, "Hf30–O84": 3.24, "Hf31–O85": 3.02, "Hf37–O184": 3.22}}, {"eV_higher": 2.37, "net_spin_moment_mu_B": 0, "new_bonds_angstrom": {"Hf7–N226": 2.13, "Hf33–N226": 1.99, "Hf37–N226": 2.03, "O80–O107": 1.5}}]}}, {"charge": "0", "formation_energy_eV": {"HSE06": 5.41, "HISS": 5.51, "r²SCAN": 5.34}, "in_HSE06": {"net_spin_moment_mu_B": 1, "atoms": [{"atom": "N226", "bonds_angstrom": {"Hf37": 2.104, "Hf7": 2.144, "Hf33": 2.154}, "bond_angles_degrees": [94.1, 103.9, 138.0], "iao_charge": -0.63}], "new_bonds_angstrom": {"Hf7–N226": 2.14, "Hf33–N226": 2.15, "Hf37–N226": 2.1}, "largest_move_of_a_host_atom_angstrom": {"within 5 Å": 0.09, "beyond": 0.03}, "hirshfeld_spins": {"N226": 0.74}, "hyperfine_couplings_MHz": [{"atom": "N226", "isotope": "N-14", "isotropic": 28.5, "principal_values": [-8.8, -8.5, 102.7]}, {"atom": "O219", "isotope": "O-17", "isotropic": -18.4, "principal_values": [-36.5, -9.5, -9.3]}, {"atom": "Hf37", "isotope": "Hf-177", "isotropic": -20.6, "principal_values": [-22.8, -21.6, -17.3]}, {"atom": "Hf33", "isotope": "Hf-177", "isotropic": -14.9, "principal_values": [-17.5, -15.7, -11.5]}], "localised_orbitals": [{"eV": -0.11, "spin": "up", "filling": 1.0, "share_on_the_near_atoms": 0.73, "largest_shares": {"N226": 0.4, "O219": 0.11}}, {"eV": 0.07, "spin": "down", "filling": 1.0, "share_on_the_near_atoms": 0.75, "largest_shares": {"N226": 0.39}}, {"eV": 0.35, "spin": "up", "filling": 1.0, "share_on_the_near_atoms": 0.83, "largest_shares": {"N226": 0.47, "O107": 0.14}}, {"eV": 0.69, "spin": "down", "filling": 1.0, "share_on_the_near_atoms": 0.88, "largest_shares": {"N226": 0.55, "O107": 0.1}}, {"eV": 3.56, "spin": "down", "filling": 0.0, "share_on_the_near_atoms": 0.93, "largest_shares": {"N226": 0.64}}], "included_correction_for_periodic_images_eV": 0.0, "near_atoms_angstrom": {"N226": [0.0, 0.0, 0.0], "Hf37": [-0.65, -0.52, -1.93], "Hf7": [1.92, 0.69, -0.66], "Hf33": [-0.54, 1.39, 1.55], "O219": [1.01, 2.2, 0.36], "O202": [0.87, 0.97, -2.36], "O107": [-2.43, 0.98, 0.83], "O224": [2.53, -0.31, 1.04], "O184": [2.02, -1.54, -1.43], "O181": [-1.14, -2.43, -1.27], "O73": [-2.63, -0.45, -1.54], "O77": [-1.21, -0.17, 2.88], "O119": [-2.22, -1.87, 1.17], "O215": [1.15, 1.53, 2.91], "O186": [-1.96, 2.07, -2.1], "O106": [-1.39, 3.29, 0.89], "O218": [0.24, -1.5, -3.45]}}, "change of HSE06's formation energy in a cell of twice the area, eV": -0.02}, {"charge": "−1", "formation_energy_eV": {"HSE06": 7.8, "HISS": 8.61, "r²SCAN": 6.99}, "in_HSE06": {"net_spin_moment_mu_B": 0, "atoms": [{"atom": "N226", "bonds_angstrom": {"Hf37": 2.002, "Hf33": 2.005, "Hf7": 2.043}, "bond_angles_degrees": [96.8, 102.8, 136.7], "iao_charge": -0.82}], "new_bonds_angstrom": {"Hf7–N226": 2.04, "Hf33–N226": 2.0, "Hf37–N226": 2.0}, "largest_move_of_a_host_atom_angstrom": {"within 5 Å": 0.11, "beyond": 0.06}, "localised_orbitals": [{"eV": 0.27, "spin": "both", "filling": 1.0, "share_on_the_near_atoms": 0.77, "largest_shares": {"N226": 0.42}}, {"eV": 0.88, "spin": "both", "filling": 1.0, "share_on_the_near_atoms": 0.88, "largest_shares": {"N226": 0.53, "O107": 0.1}}, {"eV": 1.36, "spin": "both", "filling": 1.0, "share_on_the_near_atoms": 0.93, "largest_shares": {"N226": 0.62}}], "included_correction_for_periodic_images_eV": 0.03, "near_atoms_angstrom": {"N226": [0.02, 0.0, -0.02], "Hf33": [-0.5, 1.27, 1.44], "Hf37": [-0.66, -0.47, -1.85], "Hf7": [1.84, 0.72, -0.62], "O219": [1.13, 2.25, 0.46], "O202": [0.91, 1.01, -2.39], "O107": [-2.46, 0.96, 0.83], "O224": [2.57, -0.33, 1.04], "O184": [2.08, -1.56, -1.42], "O181": [-1.18, -2.43, -1.32], "O73": [-2.66, -0.42, -1.51], "O77": [-1.23, -0.19, 2.88], "O119": [-2.22, -1.88, 1.17], "O215": [1.13, 1.44, 2.92], "O186": [-1.95, 2.07, -2.1], "O106": [-1.38, 3.26, 0.88], "O218": [0.27, -1.42, -3.4]}}, "change of HSE06's formation energy in a cell of twice the area, eV": -0.02}], "to_add_to_HSE06's_formation_energies_eV": {"with O from amorphous HfO₂ that is in equilibrium with the element Hf": -5.2}, "agreement_of_the_functionals": {"formation_energies_of_one_sign": "5 of 7"}, "run_times": ["r²SCAN relaxation in our DFT code (225 atoms): 109 s on 16 vCPUs (AMD EPYC).", "search of the defect's forms with the learned potential PET-MAD, 2 runs (225 atoms): 216 to 251 s each on 16 vCPUs (AMD EPYC).", "r²SCAN single point with a search for lower states in our DFT code (225 atoms): 203 s on 16 vCPUs (AMD EPYC).", "r²SCAN rough single points on the proposed forms in our DFT code, 2 runs (225 atoms): 122 to 193 s each on 16 vCPUs (Intel Xeon, Intel Xeon 6975P-C).", "r²SCAN relaxation in our DFT code, 43 runs (225 atoms): 10 to 36 s each on one H100.", "relaxations with a learned potential, and not DFT, 13 runs (225 atoms): 7 to 21 s each on one shared H100.", "r²SCAN single point with a search for lower states in our DFT code, 12 runs (225 atoms): 14 to 36 s each on one H100.", "HSE06 relaxation in our DFT code (225 atoms): 633 s on 16 vCPUs (AMD EPYC).", "HSE06 single point with a search for lower states in our DFT code (225 atoms): 48 s on one H200.", "HSE06 relaxation in our DFT code, 19 runs (225 to 450 atoms): 19 to 196 s each on one H100.", "HSE06 single point with a search for lower states in our DFT code, 19 runs (225 atoms): 42 to 172 s each on one H100.", "HISS single point with a search for lower states in our DFT code, 7 runs (225 atoms): 58 to 143 s each on one H100.", "HISS single point with a search for lower states in our DFT code (225 atoms): 75 s on one H200.", "TASK single point with a search for lower states in our DFT code, 7 runs (225 atoms): 15 to 27 s each on one H100.", "TASK single point with a search for lower states in our DFT code (225 atoms): 191 s on 16 vCPUs (AMD EPYC)."]}